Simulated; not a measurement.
{"formula": "Rh3AgZn4", "space_group": "P4/mmm", "property": "electric field gradients and quadrupole couplings", "method": {"name": "r²SCAN", "program": "dft", "known_error": "In our tests on 74 crystals, 83 quadrupole couplings of various elements lay typically 10% from the measured ones, and within 25% four times in five, though small ones can be far off."}, "notes": ["The gradients are for atoms at rest. Vzz is the tensor's principal value of largest size. A coupling is the size of eQVzz/h, for the isotope's tabulated quadrupole moment Q (Stone, IAEA, INDC(NDS)-0833, 2021). A site's number counts its element's sites in the structure's order."], "caution": "Some of these results are doubtful; see the notes after them.", "values": {"sites": {"Rh1": {"Vzz_1e21_V_per_m2": null}, "Rh2": {"Vzz_1e21_V_per_m2": -2.89, "asymmetry": 0.0}, "Rh3": {"Vzz_1e21_V_per_m2": 3.4, "asymmetry": 0.0}, "Ag": {"Vzz_1e21_V_per_m2": 0.61, "asymmetry": 0.0}, "Zn": {"Vzz_1e21_V_per_m2": -1.82, "asymmetry": 0.67, "Vzz_axis": "at right angles to c", "isotope": "67Zn", "quadrupole_coupling_size_MHz": 5.38, "highest_NQR_line_MHz": 1.5}}}, "structure": {"cell": {"a": 4.244, "c": 6.089}, "sites": [["Rh", "1a", 0, 0, 0], ["Rh", "1b", 0, 0, 0.5], ["Rh", "1c", 0.5, 0.5, 0], ["Ag", "1d", 0.5, 0.5, 0.5], ["Zn", "4i", 0, 0.5, 0.2393]], "relaxed_in": "r²SCAN", "starting_structure": "a guess, made by putting other elements into another crystal's structure, and relaxing or resizing it with learned potentials"}, "ground_state": {"method": "r²SCAN", "program": "dft", "energy_above_hull_meV_per_atom": 0, "magnetic_order": "none"}, "notes_on_the_results": {"notes": ["In 10²¹ V/m², Vzz comes out as +0.17 (asymmetry 0.00) at Rh1. That isn't given as a value, since it changes much with the k-points.", "At Rh2, Rh3 and Ag, a coarser mesh of k-points may change the gradient by up to a quarter, or by 0.04 × 10²¹ V/m² where it is small."]}, "run_times": {"this_property": ["r²SCAN single point with electric field gradients (8 atoms, 3,528 k-points): 15 s on 16 vCPUs (AMD EPYC).", "r²SCAN single point with electric field gradients (8 atoms, 1,694 k-points): 31 s on 4 vCPUs (AMD EPYC).", "Together these used 6.1 vCPU-minutes."]}}